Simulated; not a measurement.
{"material": "amorphous Al₀.₅Hf₀.₅O₁.₅N₀.₁₇ on GaN", "family": "amorphous insulators on GaN and silicon carbide", "design": {"channel": "GaN", "host": "Al", "guest": "Hf", "share": 0.5, "nitrogen": 0.1}, "what": "one cell of amorphous Al₀.₅Hf₀.₅O₁.₅N₀.₁₇", "formula": "Al21Hf21N7O63", "method": "Quenched from the melt with the learned potential PET-MAD, which also gave the vibrations, and relaxed with its cell in r²SCAN (our DFT code). The gap with vibrations is from one snapshot, so its difference from the gap at rest is noisy. A gap is at Γ. It passes over one filled level for every 20 anions, and up to as many empty ones that are spread over fewer than ten atoms. The optical permittivity is from r²SCAN in VASP.", "check_against_measurements": {"summary": "Barriers for holes were compared with 18 photoemission values from three groups, mostly of simple oxides on GaN. A change of insulator within one group's values was 0.63 eV off, against 1.03 eV for predicting no change, but among the metal oxides alone it was hardly better than predicting no change. Barriers for electrons failed the same check (1.6 eV off, no better than no change), and oxynitrides, the interface's own dipole and the other properties are unchecked.", "properties": {"barrier for holes": {"bar": "missed, with an error in a change of 0.63 eV, where 0.5 was allowed and predicting no change gives 1.03", "least_change_taken_as_resolved": "0.65 eV"}}, "failed": {"barrier for electrons": "an error in a change of 1.63 eV, against a bar of 0.50 and 1.60 for predicting no change"}}, "known_limit": "Against 12 measured cases on GaN and SiC, ten of this method's conduction edges were within about 0.8 eV, as often high as low. MgO's was about 3 eV too low, and that of an oxide of Al and Ti 1.5 eV too high. So a change in the barrier for electrons between insulators was no better than predicting none.", "caveats": ["By our own rule, a cell is partly crystallised if its cations' strongest Bragg peak is over half a perfect crystal's. Glassy ones have 0.15 to 0.4 of it, and some lie between.", "The hybrid's gaps of these glasses can miss those of real films by about 2 eV either way. Silica's is 9.9 eV against a measured 8.9 (Afanas'ev and Stesmans, 2000), and MgO's barriers on GaN are 2.3 eV for holes and 0.1 for electrons, against a measured 1.2 and 2.8 (Supardan and colleagues, 2019)."], "quench_ps": 14.1, "partly_crystallised": false, "density_g_cm3": 6.513, "optical_permittivity_zz": 3.642, "gap_ev": {"r2scan": 4.108, "hse06": 5.085, "dielectric_dependent_pbe0": 6.053, "dielectric_dependent_pbe0_with_vibrations": 5.919}, "cations": {"Al": {"anions_around": 4.286, "median_bond_angstrom": 1.786}, "Hf": {"anions_around": 6.381, "median_bond_angstrom": 2.137}}, "largest_force_left_ev_angstrom": 0.027, "structure_from_learned_potential": {"lattice_angstrom": [[11.139, 0.0, 0.0], [0.0, 11.139, 0.0], [0.0, 0.0, 11.139]], "sites_fractional": [["O", 0.9026, 0.6592, 0.8924], ["O", 0.8752, 0.0903, 0.836], ["O", 0.0023, 0.7317, 0.4313], ["Al", 0.9918, 0.3342, 0.1484], ["O", 0.9295, 0.4859, 0.4791], ["Hf", 0.0644, 0.7143, 0.7795], ["Hf", 0.2582, 0.4902, 0.8128], ["O", 0.7825, 0.9396, 0.0017], ["Hf", 0.9426, 0.427, 0.9021], ["O", 0.234, 0.3119, 0.7878], ["O", 0.4841, 0.8187, 0.7299], ["O", 0.931, 0.6939, 0.6659], ["N", 0.1028, 0.0596, 0.983], ["O", 0.5387, 0.5056, 0.9906], ["O", 0.443, 0.0405, 0.7097], ["Hf", 0.4066, 0.8579, 0.1563], ["Al", 0.1392, 0.9014, 0.9476], ["Hf", 0.4163, 0.4606, 0.1149], ["O", 0.3079, 0.9155, 0.5484], ["Hf", 0.8295, 0.2203, 0.7021], ["O", 0.2742, 0.5042, 0.0017], ["Al", 0.7957, 0.7013, 0.7679], ["Al", 0.8636, 0.7541, 0.5206], ["Al", 0.5166, 0.6513, 0.9188], ["O", 0.9742, 0.8237, 0.1148], ["O", 0.6929, 0.5038, 0.408], ["O", 0.5858, 0.0842, 0.3481], ["O", 0.7597, 0.7278, 0.1251], ["Al", 0.4543, 0.9163, 0.6057], ["O", 0.1455, 0.7299, 0.9646], ["N", 0.0979, 0.3902, 0.3277], ["O", 0.2449, 0.899, 0.8119], ["Al", 0.831, 0.8754, 0.1364], ["O", 0.6942, 0.0902, 0.6691], ["N", 0.9708, 0.1619, 0.5935], ["O", 0.461, 0.2572, 0.7149], ["Hf", 0.6599, 0.4359, 0.8536], ["O", 0.7788, 0.9709, 0.2505], ["Al", 0.4736, 0.3834, 0.6211], ["N", 0.728, 0.6768, 0.6042], ["O", 0.4786, 0.7917, 0.9804], ["Al", 0.5706, 0.4199, 0.3637], ["O", 0.2063, 0.1125, 0.6848], ["O", 0.0062, 0.8747, 0.8526], ["O", 0.0089, 0.4771, 0.0662], ["Hf", 0.3815, 0.6483, 0.3365], ["Al", 0.9458, 0.0375, 0.4872], ["Al", 0.7198, 0.9394, 0.6291], ["Al", 0.2114, 0.6378, 0.0747], ["N", 0.4395, 0.6629, 0.5125], ["O", 0.7825, 0.4664, 0.9722], ["O", 0.3554, 0.0426, 0.2076], ["Hf", 0.4174, 0.9292, 0.8711], ["O", 0.3561, 0.6685, 0.1396], ["Al", 0.2277, 0.3281, 0.2312], ["Hf", 0.5556, 0.6544, 0.6579], ["O", 0.7676, 0.8635, 0.7633], ["O", 0.3511, 0.1163, 0.9087], ["O", 0.7873, 0.308, 0.5402], ["O", 0.7534, 0.7636, 0.3824], ["O", 0.0829, 0.523, 0.8263], ["O", 0.8478, 0.9181, 0.5364], ["O", 0.2143, 0.5935, 0.4492], ["O", 0.8746, 0.1345, 0.3866], ["Hf", 0.2549, 0.1186, 0.0607], ["Al", 0.3282, 0.1816, 0.7663], ["O", 0.1066, 0.6373, 0.1926], ["O", 0.4222, 0.589, 0.8061], ["O", 0.2191, 0.6487, 0.7074], ["O", 0.5982, 0.2958, 0.2756], ["O", 0.9326, 0.2727, 0.0128], ["Hf", 0.7707, 0.4905, 0.5764], ["O", 0.7005, 0.1551, 0.0982], ["Al", 0.8629, 0.9387, 0.8654], ["O", 0.6543, 0.6457, 0.836], ["Hf", 0.6353, 0.9098, 0.3386], ["O", 0.5308, 0.766, 0.285], ["O", 0.4589, 0.3679, 0.4627], ["Hf", 0.1541, 0.84, 0.4439], ["O", 0.8275, 0.4237, 0.7461], ["O", 0.293, 0.8071, 0.3155], ["O", 0.0001, 0.2719, 0.8015], ["Hf", 0.9363, 0.654, 0.0814], ["Hf", 0.247, 0.3943, 0.4555], ["O", 0.6701, 0.2594, 0.8238], ["N", 0.3719, 0.2843, 0.1359], ["Al", 0.1004, 0.2332, 0.68], ["O", 0.8766, 0.3098, 0.2579], ["Hf", 0.441, 0.1833, 0.2808], ["O", 0.5651, 0.9448, 0.1463], ["O", 0.2913, 0.9214, 0.03], ["O", 0.5728, 0.035, 0.8971], ["O", 0.1028, 0.8486, 0.6219], ["O", 0.5938, 0.9111, 0.5285], ["Al", 0.5744, 0.1395, 0.7682], ["Al", 0.6511, 0.0249, 0.0334], ["Hf", 0.0316, 0.5676, 0.3454], ["Al", 0.9895, 0.157, 0.9253], ["O", 0.314, 0.4724, 0.2769], ["Al", 0.3024, 0.6159, 0.5835], ["O", 0.3258, 0.458, 0.6249], ["Hf", 0.7438, 0.1774, 0.2627], ["O", 0.1177, 0.3358, 0.5596], ["O", 0.1332, 0.2502, 0.1355], ["O", 0.5312, 0.5347, 0.2547], ["Hf", 0.9527, 0.2989, 0.4441], ["Al", 0.2074, 0.9548, 0.6699], ["O", 0.0737, 0.9841, 0.412], ["N", 0.6, 0.4706, 0.6654], ["Hf", 0.7043, 0.6363, 0.273], ["O", 0.2898, 0.2421, 0.3622], ["O", 0.8775, 0.5799, 0.2474]]}, "structure_after_r2scan": {"lattice_angstrom": [[11.005, 0.021, 0.201], [0.021, 11.211, 0.184], [0.201, 0.184, 11.21]], "sites_fractional": [["O", 0.9021, 0.6588, 0.8938], ["O", 0.8722, 0.0925, 0.8333], ["O", 0.0131, 0.7329, 0.434], ["Al", 0.9907, 0.3358, 0.1393], ["O", 0.9307, 0.4848, 0.4776], ["Hf", 0.0696, 0.7254, 0.7781], ["Hf", 0.2601, 0.497, 0.824], ["O", 0.7809, 0.9431, 0.9997], ["Hf", 0.9427, 0.4283, 0.8936], ["O", 0.2498, 0.3237, 0.8331], ["O", 0.4839, 0.8163, 0.7293], ["O", 0.9369, 0.7039, 0.6677], ["N", 0.0921, 0.0594, 0.989], ["O", 0.5405, 0.507, 0.9897], ["O", 0.4445, 0.035, 0.7118], ["Hf", 0.4028, 0.8579, 0.1581], ["Al", 0.1099, 0.8943, 0.9774], ["Hf", 0.4205, 0.4581, 0.1186], ["O", 0.3108, 0.9258, 0.5496], ["Hf", 0.8206, 0.2214, 0.701], ["O", 0.2791, 0.5096, 0.0104], ["Al", 0.7986, 0.7017, 0.7668], ["Al", 0.8687, 0.7545, 0.5201], ["Al", 0.5183, 0.6533, 0.9179], ["O", 0.9914, 0.8387, 0.0975], ["O", 0.6934, 0.5032, 0.4084], ["O", 0.5867, 0.0783, 0.343], ["O", 0.7784, 0.7344, 0.1274], ["Al", 0.456, 0.9188, 0.6078], ["O", 0.1371, 0.7199, 0.9669], ["N", 0.1009, 0.3902, 0.3304], ["O", 0.2409, 0.8948, 0.8134], ["Al", 0.8422, 0.8824, 0.1293], ["O", 0.6921, 0.0889, 0.6675], ["N", 0.9626, 0.154, 0.5846], ["O", 0.4552, 0.2516, 0.7127], ["Hf", 0.6556, 0.4337, 0.852], ["O", 0.7851, 0.9716, 0.2438], ["Al", 0.4694, 0.3842, 0.6256], ["N", 0.734, 0.6735, 0.6043], ["O", 0.4769, 0.7908, 0.9795], ["Al", 0.5725, 0.4185, 0.364], ["O", 0.2062, 0.1212, 0.6964], ["O", 0.001, 0.8772, 0.8568], ["O", 0.0059, 0.4788, 0.0587], ["Hf", 0.388, 0.6447, 0.3383], ["Al", 0.9438, 0.0358, 0.4781], ["Al", 0.7193, 0.9404, 0.6264], ["Al", 0.2201, 0.6415, 0.0765], ["N", 0.4416, 0.6586, 0.5123], ["O", 0.7788, 0.4545, 0.9661], ["O", 0.3495, 0.039, 0.2053], ["Hf", 0.4095, 0.925, 0.8706], ["O", 0.3587, 0.6709, 0.1459], ["Al", 0.2274, 0.3244, 0.2337], ["Hf", 0.5532, 0.6568, 0.6565], ["O", 0.7656, 0.8641, 0.7607], ["O", 0.346, 0.1078, 0.9128], ["O", 0.7849, 0.3083, 0.5408], ["O", 0.7599, 0.762, 0.3809], ["O", 0.0832, 0.5288, 0.8199], ["O", 0.8477, 0.9162, 0.5306], ["O", 0.2188, 0.5834, 0.4497], ["O", 0.8687, 0.1343, 0.3825], ["Hf", 0.2433, 0.1137, 0.0635], ["Al", 0.3188, 0.1934, 0.7828], ["O", 0.1088, 0.6388, 0.1904], ["O", 0.4248, 0.5923, 0.8089], ["O", 0.2251, 0.6612, 0.7032], ["O", 0.5979, 0.294, 0.2808], ["O", 0.9373, 0.275, 0.0067], ["Hf", 0.7685, 0.4909, 0.5751], ["O", 0.6887, 0.1554, 0.0968], ["Al", 0.8563, 0.9405, 0.8595], ["O", 0.6568, 0.6426, 0.8328], ["Hf", 0.6391, 0.906, 0.3355], ["O", 0.5379, 0.762, 0.2859], ["O", 0.4563, 0.3765, 0.4687], ["Hf", 0.1593, 0.8493, 0.4497], ["O", 0.8259, 0.4222, 0.7426], ["O", 0.2973, 0.8056, 0.3215], ["O", 0.0009, 0.2701, 0.791], ["Hf", 0.9506, 0.656, 0.0767], ["Hf", 0.2524, 0.3899, 0.4566], ["O", 0.6626, 0.257, 0.8174], ["N", 0.3738, 0.2831, 0.1342], ["Al", 0.0846, 0.2176, 0.6642], ["O", 0.8763, 0.3112, 0.2529], ["Hf", 0.4411, 0.1758, 0.271], ["O", 0.5642, 0.9423, 0.1476], ["O", 0.2755, 0.9119, 0.0401], ["O", 0.5684, 0.0329, 0.8982], ["O", 0.1001, 0.8668, 0.6239], ["O", 0.5968, 0.9098, 0.5271], ["Al", 0.5675, 0.1351, 0.7673], ["Al", 0.6462, 0.0257, 0.0315], ["Hf", 0.0382, 0.5681, 0.348], ["Al", 0.9858, 0.1578, 0.9195], ["O", 0.3188, 0.4675, 0.2786], ["Al", 0.3004, 0.6079, 0.5826], ["O", 0.3188, 0.4543, 0.6342], ["Hf", 0.7426, 0.1761, 0.2566], ["O", 0.1176, 0.329, 0.5582], ["O", 0.1313, 0.25, 0.1404], ["O", 0.5376, 0.5338, 0.2531], ["Hf", 0.9488, 0.2978, 0.4366], ["Al", 0.2103, 0.9625, 0.6757], ["O", 0.0768, 0.988, 0.4018], ["N", 0.5957, 0.4715, 0.6667], ["Hf", 0.7112, 0.6376, 0.2745], ["O", 0.2961, 0.2386, 0.3628], ["O", 0.8862, 0.5801, 0.2474]]}, "run_times": ["r²SCAN and HSE06 on the channel's crystal in our DFT code (4 atoms): 11 s on 16 vCPUs (Intel Xeon).", "melt, quench and vibrations of the glass with PET-MAD, 6 runs (112 atoms): 1,191 to 1,265 s each on 4 vCPUs (Intel Xeon).", "r²SCAN relaxation of the glass in our DFT code, 6 runs (112 atoms): 150 to 450 s each on 16 vCPUs (AMD EPYC).", "levels of the glass in our DFT code, once with HSE06 and twice with dielectric-dependent PBE0, 6 runs (112 atoms): 351 to 1,227 s each on 16 vCPUs (AMD EPYC, Intel Xeon).", "melt and quench of the insulator on the channel with PET-MAD, 10 runs (294 atoms): 989 to 1,937 s each on 16 vCPUs (AMD EPYC, Intel Xeon).", "r²SCAN relaxation of the stack in our DFT code, 10 runs (384 atoms): 434 to 1,218 s each on 16 vCPUs (AMD EPYC, Intel Xeon)."]}